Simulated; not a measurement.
{"formula": "Cu4ZnFeGe2S8", "space_group": "Amm2", "property": "band gap and magnetic moments under pressure", "method": {"name": "r²SCAN, from cells of slightly less and more volume with the shape and atoms relaxed, at 0 K", "program": "dft", "known_error": "In our tests of r²SCAN on nine mostly stiff crystals without moments, the gap's dE/d ln V was on average 1.0 eV from the measured one and its dE/dP 7 meV per GPa, though a soft crystal's error per GPa can be many times that, and those tests say nothing of a magnet's slopes."}, "notes": ["The remaining notes are on the crystal's structure and ground state.", "r²SCAN can choose the wrong magnetic order, or give one to a crystal that really has none."], "caution": "Some of these results are doubtful; see the notes after them.", "structure": {"cell": {"a": 7.487, "b": 7.488, "c": 10.534}, "sites": [["Cu", "8f", 0.2512, 0.2492, 0], ["Zn", "2a", 0, 0, 0.2499], ["Fe", "2b", 0.5, 0, 0.7504], ["Ge", "2a", 0, 0, 0.7513], ["Ge", "2b", 0.5, 0, 0.2488], ["S", "4c", 0.2459, 0, 0.8761], ["S", "4c", 0.258, 0, 0.3769], ["S", "4d", 0, 0.2422, 0.6224], ["S", "4e", 0.5, 0.2457, 0.1248]], "relaxed_in": "r²SCAN", "starting_structure": "a calculated one from the Materials Project"}, "values": {"gap_slope_with_pressure_meV_per_GPa": -5.2, "gap_slope_with_log_volume_eV": 0.44, "least_direct_gap_slope_with_log_volume_eV": null, "log_moment_slope_with_log_volume": 0.14, "hydrostatic_bulk_modulus_GPa": 83.1}, "ground_state": {"method": "r²SCAN", "program": "dft", "energy_above_hull_meV_per_atom": 2, "band_gap_eV": 0.88, "magnetic_order": "antiferromagnetic"}, "notes_on_the_results": {"notes": ["With 2% less and more volume (steps of 0.02 in ln V), and the shape and atoms relaxed, in the same magnetic order, the pressure changes by +1.74 and −1.58 GPa, which is a bulk modulus of 83.1 GPa. Each 1% of volume changes a by 0.32%, b by 0.32% and c by 0.36%.", "The r²SCAN gap changes by −10 meV when squeezed and by +8 meV when stretched, so dE/d ln V is 0.44 eV and dE/dP is −5.2 meV per GPa.", "The least direct gap is given no slope, since the cell folds the bands of a smaller one.", "The integral of the spin density's size, which is 0.25 μB per atom, changes by −0.29% when squeezed and by +0.27% when stretched, so d ln m/d ln V is 0.14.", "A slope of under 1 eV in the volume is within the method's error, so even its sign is unsure.", "The remaining notes are on the crystal's structure and ground state.", "Without a U, the gap in r²SCAN of a compound with moments on an open d shell can be several times too narrow."]}, "run_times": {"this_property": ["r²SCAN relaxation in a fixed cell, 7 runs (32 atoms, 75 k-points, spin-polarised): from 1.9 min (2 steps) to 3.8 min (4 steps) on 16 vCPUs (AMD EPYC), summing to 20 min.", "r²SCAN single point with band energies, 3 runs (32 atoms, 75 k-points, bands at 42 k-points, spin-polarised): 2.0 to 2.3 min each on 16 vCPUs (AMD EPYC), summing to 6.5 min.", "Together these used 7.1 vCPU-hours."]}}